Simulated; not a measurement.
{"formula": "AgAl(SeO4)2", "space_group": "C2/m", "property": "band gap", "method": {"name": "HSE06, without phonons or spin–orbit coupling, but for the values that name the coupling", "program": "dft", "known_error": "In our tests on 80 compounds of Cu or Ag, HSE06 missed the measured gap by 0.35 eV on average, and was usually too narrow."}, "notes": ["Coordinates of k are in the reciprocal axes of the conventional cell."], "structure": {"cell": {"a": 8.101, "b": 5.314, "c": 7.237, "beta": 87.74}, "sites": [["Ag", "2a", 0, 0, 0], ["Al", "2c", 0, 0, 0.5], ["Se", "4i", 0.3627, 0, 0.2863], ["O", "4i", 0.2276, 0, 0.4617], ["O", "4i", 0.2903, 0, 0.0822], ["O", "8j", 0.0172, 0.2488, 0.6905]], "relaxed_in": "r²SCAN", "starting_structure": "a calculated one, made by putting other elements into a structure from the Materials Project or the Crystallography Open Database and relaxing it with the learned potential PET-OMat"}, "values": {"band_gap_eV": 3.82, "gap_type": "indirect", "valence_top_at": "zone-boundary point k = (0.5, 0.5, 0.5)", "conduction_bottom_at": "Γ", "least_direct_gap_eV": 4.01, "least_direct_gap_at": "Γ", "band_gap_with_spin_orbit_eV": 3.76}, "ground_state": {"method": "r²SCAN", "program": "dft", "energy_above_hull_meV_per_atom": 0, "band_gap_eV": 2.39, "magnetic_order": "none"}, "notes_on_the_results": {"notes": ["The gap with spin–orbit coupling is HSE06's, less the 0.06 eV that the coupling takes from the gap in r²SCAN on this structure."]}, "run_times": {"this_property": ["HSE06 single point with band energies (12 atoms, 64 k-points, bands at 3 k-points): 19 s on 16 vCPUs (AMD EPYC).", "r²SCAN+SOC single point with band energies (12 atoms, 64 k-points, with a search for the band edges over many further k-points): 9 s on 16 vCPUs (AMD EPYC).", "Together these used 7.5 vCPU-minutes.", "Of these, the runs added for a study of the band edges with spin–orbit coupling (methods run: r²SCAN+SOC) used 2.4 vCPU-minutes.", "A calculation may also rest on runs that weren't added for it."]}}